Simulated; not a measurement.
{"formula": "Sc2S3", "space_group": "C2/c", "property": "band gap", "method": {"name": "HSE06, without phonons or spin–orbit coupling, but for the values that name the coupling", "program": "dft", "known_error": "In our tests on 150 semiconductors to which it gave 1 to 4 eV, HSE06 missed the measured gap by 0.3 eV on average, and was up to about 1 eV too narrow in ionic ones."}, "notes": ["Coordinates of k are in the reciprocal axes of the conventional cell."], "caution": "The crystal's structure or ground state is in some doubt; see the notes after the results.", "structure": {"cell": {"a": 6.487, "b": 10.964, "c": 6.362, "beta": 109.91}, "sites": [["Sc", "4e", 0, 0.2435, 0.25], ["Sc", "4e", 0, 0.588, 0.25], ["S", "4c", 0.25, 0.25, 0], ["S", "8f", 0.2307, 0.4117, 0.5001]], "relaxed_in": "r²SCAN", "starting_structure": "a calculated one from the Alexandria database"}, "values": {"band_gap_eV": 1.94, "gap_type": "indirect", "valence_top_at": "Γ", "conduction_bottom_at": "zone-boundary point k = (0, 1, 0)", "least_direct_gap_eV": 2.08, "least_direct_gap_at": "zone-boundary point k = (0, 1, 0)", "band_gap_with_spin_orbit_eV": 1.92}, "measured": ["Measured on Sc2S3 (Fddd): band gap 2.53 eV (powder, diffuse reflection spectroscopy).", "Measured on Sc2S3 (Fddd): band gap 2.8 eV.", "Measured on Sc2S3 (Fddd): optical gap 2.53 eV (at an unstated temperature, by diffuse reflectance, on a powder)."], "ground_state": {"method": "r²SCAN", "program": "dft", "energy_above_hull_meV_per_atom": 29, "band_gap_eV": 1.35, "magnetic_order": "none"}, "notes_on_the_results": {"notes": ["The gap with spin–orbit coupling is HSE06's, less the 0.02 eV that the coupling takes from the gap in r²SCAN on this structure.", "The remaining notes are on the crystal's structure and ground state.", "The crystal lies 29 meV per atom above another structure of this formula, one from the Materials Project in space group Fddd."]}, "run_times": {"this_property": ["HSE06 single point with band energies (10 atoms, 80 k-points, bands at 3 k-points): 25 s on 16 vCPUs (AMD EPYC).", "r²SCAN+SOC single point with band energies (10 atoms, 48 k-points, with a search for the band edges over many further k-points): 11 s on 16 vCPUs (AMD EPYC).", "Together these used 9.6 vCPU-minutes.", "Of these, the runs added for a study of the band edges with spin–orbit coupling (methods run: r²SCAN+SOC) used 2.9 vCPU-minutes.", "A calculation may also rest on runs that weren't added for it."]}}